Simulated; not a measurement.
{"formula": "La2AuAs2O", "space_group": "C2/m", "property": "electric field gradients and quadrupole couplings", "method": {"name": "r²SCAN", "program": "dft", "known_error": "These runs use's own PAW data, which differ from the ground state's."}, "notes": ["The gradients are for atoms at rest. Vzz is the tensor's principal value of largest size. A coupling is the size of eQVzz/h, for the isotope's tabulated quadrupole moment Q (Stone, IAEA, INDC(NDS)-0833, 2021). A site's number counts its element's sites in the structure's order.", "Spin–orbit coupling is left out, which can move the gradients at and beside Au. In our tests it moved some heavy elements' by next to nothing, and Bi's in Bi₂Se₃ by over half."], "caution": "The crystal's structure or ground state is in some doubt; see the notes after the results.", "values": {"sites": {"La1": {"Vzz_1e21_V_per_m2": 11.2, "asymmetry": 0.42, "isotope": "139La", "quadrupole_coupling_size_MHz": 55.7, "highest_NQR_line_MHz": 11.7}, "La2": {"Vzz_1e21_V_per_m2": -10.1, "asymmetry": 0.07, "isotope": "139La", "quadrupole_coupling_size_MHz": 50.2, "highest_NQR_line_MHz": 10.8}, "Au": {"Vzz_1e21_V_per_m2": 49.6, "asymmetry": 0.29, "Vzz_axis": "at 89° to its shortest bond (to As)", "isotope": "197Au", "quadrupole_coupling_size_MHz": 657, "highest_NQR_line_MHz": 333}, "As1": {"Vzz_1e21_V_per_m2": -10.9, "asymmetry": 0.65, "isotope": "75As", "quadrupole_coupling_size_MHz": 82.0, "highest_NQR_line_MHz": 43.8}, "As2": {"Vzz_1e21_V_per_m2": 22.6, "asymmetry": 0.76, "isotope": "75As", "quadrupole_coupling_size_MHz": 170, "highest_NQR_line_MHz": 92.6}, "O": {"Vzz_1e21_V_per_m2": 0.57, "asymmetry": 0.78, "isotope": "17O", "quadrupole_coupling_size_MHz": 0.351, "highest_NQR_line_MHz": 0.096}}}, "structure": {"cell": {"a": 15.634, "b": 4.393, "c": 10.361, "beta": 130.79}, "sites": [["La", "4i", 0.1356, 0, 0.318], ["La", "4i", 0.1772, 0, 0.7362], ["Au", "4i", 0.4135, 0, 0.1278], ["As", "4i", 0.1463, 0, 0.0279], ["As", "4i", 0.4456, 0, 0.5459], ["O", "4i", 0.2769, 0, 0.628]], "relaxed_in": "r²SCAN", "starting_structure": "a calculated one, made by putting other elements into a structure from the Materials Project or the Crystallography Open Database and relaxing it with the learned potential PET-OMat"}, "ground_state": {"method": "r²SCAN", "program": "dft", "energy_above_hull_meV_per_atom": 0, "magnetic_order": "none"}, "notes_on_the_results": {"notes": ["By Löwdin's projections in the DFT code, Au's d orbitals hold 9.62 electrons, and dxy + dx²−y² − (dxz + dyz)/2 − dz² is −0.06, with z along the axis of Vzz. These counts move charge from anions to cations, so they compare only between sites with like neighbours, and to about 0.03 electron. A positive imbalance makes Vzz more positive, but uneven p orbitals, which aren't counted, often outweigh it.", "The gradient at Au is less sure than the known error says. Those of linear gold(I) were 11 to 38% too small, and those of square-planar gold(III) up to 1.9 mm/s off, most of all where the measured one is near zero.", "The remaining notes are on the crystal's structure and ground state.", "In r²SCAN, a gap as narrow as this crystal's is often half the real one, or less."]}, "run_times": {"this_property": ["r²SCAN single point with electric field gradients (12 atoms, 160 k-points): 59 s on 4 vCPUs (Intel Xeon).", "r²SCAN single point (12 atoms, 160 k-points): 43 s on 4 vCPUs (AMD EPYC).", "Together these used 6.8 vCPU-minutes."]}}